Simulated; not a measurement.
{"formula": "Sr3CaCu2O6", "space_group": "Cm", "property": "band gap", "method": {"name": "HSE06, without phonons or spin–orbit coupling", "program": "dft", "known_error": "In our tests on nine magnetic oxides of copper, HSE06's gap was always wider than the measured one, by 1.4 eV on average."}, "notes": ["Whether the gap is direct is judged in the zone of the magnetic cell, which is twice as large as the crystal's primitive cell and folds its bands.", "Excitations within a partly filled d shell can absorb light far below this gap.", "The remaining notes are on the crystal's structure and ground state.", "r²SCAN can choose the wrong magnetic order, or give one to a crystal that really has none."], "structure": {"cell": {"a": 12.984, "b": 3.881, "c": 6.897, "beta": 105.38}, "sites": [["Sr", "2a", 0, 0, 0], ["Sr", "2a", 0.002, 0, 0.4969], ["Sr", "2a", 0.2964, 0, 0.6463], ["Ca", "2a", 0.2959, 0, 0.1459], ["Cu", "2a", 0.649, 0, 0.3141], ["Cu", "2a", 0.6499, 0, 0.8316], ["O", "2a", 0.1521, 0, 0.3156], ["O", "2a", 0.1526, 0, 0.8334], ["O", "2a", 0.4906, 0, 0.2435], ["O", "2a", 0.4941, 0, 0.7446], ["O", "2a", 0.8041, 0, 0.3887], ["O", "2a", 0.804, 0, 0.9119]], "relaxed_in": "r²SCAN", "starting_structure": "a calculated one from the Materials Project"}, "values": {"band_gap_eV": 3.12, "gap_type": "indirect", "least_direct_gap_eV": 3.33, "sizes_of_the_largest_moments_within_atomic_spheres_μB": {"Cu": 0.64}}, "ground_state": {"method": "r²SCAN", "program": "dft", "energy_above_hull_meV_per_atom": 11, "band_gap_eV": 1.05, "magnetic_order": "antiferromagnetic"}, "run_times": {"this_property": ["HSE06 single point with band energies (24 atoms, 3×3×3 k-mesh, bands at 10 k-points, spin-polarised): 2.5 min on 16 vCPUs (AMD EPYC)."]}}